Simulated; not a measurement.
{"formula": "Na2PtSe2", "space_group": "Cmc2_1", "property": "point defect", "of": {"defect": "As on Se's site", "site": ["Se", "4a", 0, 0.2225, 0.503]}, "method": {"name": "r²SCAN supercell at one k-point, searched from several starting structures in PBEsol, corrected for its size, and set against HSE06's band edges", "program": "VASP 6.6.1, with our DFT code for the band edges and the permittivity, and pydefect 0.10.1 for the correction", "known_error": "Twenty-four acceptors' levels were 0.26 eV from measured ones on average, and mostly too deep; formation energies were 0.5 eV off for Schottky and Frenkel pairs, nearly all in halides, and a like calculation of neutral oxygen vacancies was 0.8 eV off."}, "notes": ["This method has missed carriers that trap themselves on low-spin Co in its oxides, so it may miss one on Pt here, and a level near a band edge may in truth be deeper.", "Only the nearest neighbours are listed, so longer bonds may be left out.", "The remaining notes are on the crystal's structure and ground state.", "The gap in r²SCAN is typically 20 to 30% too narrow, by our tests."], "caution": "Some of these results are doubtful; see the notes after them.", "structure": {"cell": {"a": 3.709, "b": 10.748, "c": 11.309}, "sites": [["Na", "4a", 0, 0.0618, 0], ["Na", "4a", 0, 0.3253, 0.2287], ["Pt", "4a", 0, 0.3632, 0.882], ["Se", "4a", 0, 0.0511, 0.2611], ["Se", "4a", 0, 0.2225, 0.503]], "relaxed_in": "r²SCAN", "starting_structure": "a calculated one from the Materials Project"}, "values": {"host_band_gap_eV": 1.83, "stable_charges": [0, -1], "further_charges_may_be_stable": true, "transition_levels": [{"charges": "0/-1", "above_valence_band_eV": 1.06, "below_conduction_band_eV": 0.77}], "formation_energy_with_fermi_level_at_valence_band_top_eV": {"0": 1.17, "-1": 2.23}, "formation_energy_with_fermi_level_in_mid_gap_eV": 1.17, "growth_for_these_energies": {"favours_the_defect": "most", "chemical_potentials_from_elements_at_0_K_eV": {"As": -0.88, "Se": -1.01}, "in_equilibrium_with": ["solid Na₂Se from the Materials Project", "solid Pt₅As₂ (structure by analogy)", "solid PtAs₂ from the Materials Project"]}, "unpaired_electrons": {"0": 1, "-1": 0}, "capture_of_a_carrier": {"charge_before": -1, "captures": "hole", "zero_phonon_line_eV": 1.06, "relaxation_energy_eV": 0.28, "mean_phonon_energy_meV": 20, "huang_rhys_factor": 13.8, "classical_barrier_to_nonradiative_capture_eV": 0.55, "emission_peak_if_radiative_eV": 0.78, "emission_width_at_300_K_eV": 0.29}}, "ground_state": {"method": "r²SCAN", "program": "our DFT code", "energy_above_hull_meV_per_atom": 0, "magnetic_order": "none"}, "notes_on_the_results": {"notes": ["Charges from +1 to −1 were calculated, in a supercell of 50 atoms whose images lie 10.7 Å apart. There, at one mean-value k-point, away from Γ, VASP relaxed ten defect structures with PBEsol, and then, with r²SCAN, the best at each charge that the defect held. A relaxation stops, often at its first step in the second functional, once it is predicted to gain under 4 meV more in the first or 8 meV in the second, and that gain is counted. One that runs out of steps may have up to 50 meV left. The size correction (after Kumagai and Oba) uses a static permittivity of 7.9 to 16.2 by axis. Of two sites it is on the one that is lowest at a charge of −1, by 0.04 eV in PBEsol. Its other charges were started only there, and on another site its levels may differ.", "Aligned by the mean electrostatic potential, HSE06's valence-band top lies 0.44 eV below r²SCAN's, and its conduction-band bottom 0.26 eV above r²SCAN's, whose gap is 1.13 eV with the supercell's settings. These values leave out spin–orbit coupling, which narrows the ground state's gap by 0.02 eV. Unless it is said below, a deep level stays put while those edges move, so its depth changes by that edge's shift.", "At a charge of −1, it has 2 Pt at 2.46 Å and 6 Na at 2.95 to 3.21 Å, where Se had 2 Pt at 2.48 Å and 6 Na at 2.97 to 3.29 Å. At a charge of 0, with one unpaired electron and 79% of the atoms' spin on one As and two Pt, it has 2 Pt at 2.40 Å and 6 Na at 3.02 to 3.29 Å, where Se had 2 Pt at 2.48 Å and 6 Na at 2.97 to 3.29 Å. At a charge of +1, it has 2 Pt at 2.36 Å and 4 Na at 3.00 to 3.24 Å, where Se had 2 Pt at 2.48 Å and 6 Na at 2.97 to 3.29 Å (of which 2 Na are now 3.50 Å away).", "At a charge of −1 the defect can capture a hole from the valence-band top, which frees 1.06 eV. The atoms then move, by 2.5 amu^½ Å in mass-weighted distance, and give 0.28 eV to phonons, so the emission peaks at 0.78 eV. Of that relaxation, 0.13 eV is the correction for the cell's size, mostly for the ions' polarisation beyond it. The motion and its forces are only those within the cell. By the forces that set off that motion, the phonons' mean energy is 20 meV, and so the Huang–Rhys factor is 14. That makes the band 0.17 eV wide at half its height in the cold, and 0.29 eV at 300 K. The two states' parabolas cross 0.55 eV up, which is the classical barrier to capture without light. Any error in HSE06's gap passes into these energies. Stiff modes rule the phonons' mean energy, so the Huang–Rhys factor is a lower bound. In our tests in GaN, this method's emission peaks were 0.15 to 0.9 eV too low.", "The energy at a charge of +1 turns on whether one of its orbitals shifts with a band edge from r²SCAN to HSE06, so neither that nor its levels are settled. Whether a charge more positive than 0 is stable isn't known, since that turns on an energy that this method can't give.", "These numbers aren't settled, and are only for information. With the Fermi level at the valence-band top, the formation energy came out at 0.95 eV at a charge of +1. Counted from the valence-band top, the runs put the level (+1/0) at 0.22 eV.", "The remaining notes are on the crystal's structure and ground state.", "An estimate puts this formula's other structure higher. It rests on a stored DFT result in our DFT code's r²SCAN+rVV10, shifted by a fit to the scale of our DFT code's r²SCAN. Only the shift depends on a structure that a learned potential relaxed."]}, "run_times": {"this_property": ["Our DFT code, r²SCAN single point (10 atoms, 48 k-points): 9 s on 4 vCPUs (AMD EPYC).", "Our DFT code, HSE06 single point with band energies (10 atoms, 96 k-points, bands at 4 k-points): 2.0 min on 16 vCPUs (AMD EPYC).", "Our DFT code, r²SCAN single point with band energies (10 atoms, 96 k-points, bands at 4 k-points): 14 s on 4 vCPUs (AMD EPYC).", "Our DFT code, r²SCAN DFPT Γ-point phonons, permittivity and Born charges with their ground state (10 atoms, 80 k-points, further k-points of its own for the field's response): 51 s on 16 vCPUs (AMD EPYC).", "pydefect, finite-size charge corrections, 10 runs: 2 to 3 s each on 4 vCPUs (Intel Xeon), summing to 22 s.", "Its runs, timed or not, include those on the perfect crystal, and any on an element, but not those behind its hull of competing phases."]}}